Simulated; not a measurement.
{"formula": "YZrSbO6", "space_group": "P-31c", "property": "orbital make-up of the electronic states", "method": {"name": "r²SCAN, with Löwdin's projections of the states", "program": "our DFT code", "known_error": "In our tests on 61 crystals, our DFT code and VASP agreed within 0.05 eV on a centre and 1 point on a share nine times in ten, but another choice of orbitals often changes a share by 10 to 60% of itself, and typically moves a centre by 0.1 eV, or by 0.3 for an early metal's d and 0.7 for a metal's p."}, "notes": ["Our DFT code projects the states on free atoms' orbitals, made orthogonal by Löwdin's method, and our own script averages over energy, so counts and shares are approximate.", "A shell's centre is the mean energy of the middle 80% of its filled states, over all its element's atoms, and its marks are the means around their 10% and 90% points. Its count includes its share of the bonds, so a formally empty shell has one too.", "What a shell has below the lowest energy that is counted, as in the 2s bands of N, O and F, is left out, so its count can be short.", "Energies are from the valence-band top, and states are counted down to −12 eV, or −17 for Sb 5s. A shell may have gaps between its marks, so its centre is a mean and needn't be a level. Weight in a distant band can pull a mark far out, and the centre too.", "The shares of the highest filled and the lowest empty state are means over any states that are degenerate with them. Those within 0.3 eV can differ, since a flatter band nearby can outweigh that state.", "The rest of the states lies in shells that aren't named, such as most elements' outer s, or in no orbital, as between the atoms. Most metals' empty p shells aren't projected on, so their neighbours' counts and shares take in part of that weight.", "The d shell of Y is wide enough to take in part of the neighbours' states, so its weight in the filled states can be too high.", "These states are calculated without spin–orbit coupling, which would split Sb 5p.", "The remaining notes are on the crystal's structure and ground state.", "The gap in r²SCAN is typically 20 to 30% too narrow, by our tests."], "values": {"filled_shells": {"Y 4d": {"electrons_per_atom": 1.0, "centre_eV": -2.38, "lower_mark_eV": -4.5, "upper_mark_eV": -0.8}, "Zr 4d": {"electrons_per_atom": 1.7, "centre_eV": -2.76, "lower_mark_eV": -4.6, "upper_mark_eV": -0.9}, "Sb 5s": {"electrons_per_atom": 0.7, "centre_eV": -7.24, "lower_mark_eV": -7.3, "upper_mark_eV": -6.7}, "Sb 5p": {"electrons_per_atom": 1.0, "centre_eV": -4.15, "lower_mark_eV": -4.5, "upper_mark_eV": -2.9}, "O 2p": {"electrons_per_atom": 5.0, "centre_eV": -1.78, "lower_mark_eV": -4.3, "upper_mark_eV": -0.3}}, "shares_within_0.3_eV_of_the_valence_band_top_percent": {"O 2p": 96, "Y 4d": 1, "Zr 4d": 1, "the rest": 1}, "shares_within_0.3_eV_of_the_conduction_band_bottom_percent": {"Zr 4d": 39, "Sb 5s": 25, "O 2p": 16, "Y 4d": 13, "the rest": 8}, "shares_of_the_highest_filled_state_percent": {"O 2p": 98, "Zr 4d": 1, "the rest": 1}, "shares_of_the_lowest_empty_state_percent": {"Zr 4d": 25, "Sb 5s": 22, "O 2p": 15, "Y 4d": 1, "the rest": 38}}, "structure": {"cell": {"a": 5.364, "c": 9.611}, "sites": [["Y", "2b", 0, 0, 0], ["Zr", "2c", "1/3", "2/3", 0.25], ["Sb", "2d", "2/3", "1/3", 0.25], ["O", "12i", 0.0163, 0.3629, 0.6367]], "relaxed_in": "r²SCAN", "starting_structure": "a calculated one from the Alexandria database"}, "ground_state": {"method": "r²SCAN", "program": "our DFT code", "energy_above_hull_meV_per_atom": 84, "magnetic_order": "none"}, "run_times": {"this_property": ["Our DFT code, r²SCAN single point with density of states (18 atoms, 108 k-points, 864-point k-mesh for the density of states): 15 s on 16 vCPUs (AMD EPYC)."]}}